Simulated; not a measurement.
{"formula": "NaEuAsS4", "space_group": "Ama2", "property": "electric field gradients and quadrupole couplings", "method": {"name": "r²SCAN", "program": "dft", "known_error": "In our tests on 74 crystals, none a known magnet or with a U, 83 quadrupole couplings lay typically 10% from the measured ones, but small ones can be far off, and in four salts with nearly degenerate d orbitals Fe's Mössbauer splittings were mostly 1.6 to 3 times too large."}, "notes": ["The gradients are for atoms at rest. Vzz is the tensor's principal value of largest size. A coupling is the size of eQVzz/h, for the isotope's tabulated quadrupole moment Q (Stone, IAEA, INDC(NDS)-0833, 2021). A site's number counts its element's sites in the structure's order.", "Spin–orbit coupling is left out, which can move the gradients at and beside Eu. In our tests it moved some heavy elements' by next to nothing, and Bi's in Bi₂Se₃ by over half.", "We haven't compared a gradient at Eu with measurement, so the known error doesn't cover it.", "The gradients are those of the magnetic state, whose order, uneven filling of the orbitals or slight distortion can give a site a gradient or an asymmetry that the structure's symmetry forbids. Where it makes a site's atoms differ, the largest is given. An NQR line leaves out the hyperfine field of that order, which would split it.", "The remaining notes are on the crystal's structure and ground state.", "r²SCAN can make the volume of a compound of divalent Eu 5% too small.", "r²SCAN puts europium's filled 4f states too high, so the real gap may be much wider than r²SCAN's.", "r²SCAN can choose the wrong magnetic order, or give one to a crystal that really has none."], "structure": {"cell": {"a": 9.979, "b": 9.964, "c": 6.784}, "sites": [["Na", "4b", 0.25, 0.1871, 0], ["Eu", "4a", 0, 0, 0.449], ["As", "4b", 0.25, 0.2836, 0.4741], ["S", "4b", 0.25, 0.0892, 0.6277], ["S", "4b", 0.25, 0.4353, 0.7102], ["S", "8c", 0.0688, 0.2847, 0.2927]], "relaxed_in": "r²SCAN", "starting_structure": "a measured one from the Crystallography Open Database"}, "values": {"sites": {"Na": {"Vzz_1e21_V_per_m2": -0.96, "asymmetry": 0.09, "isotope": "23Na", "quadrupole_coupling_size_MHz": 2.42, "highest_NQR_line_MHz": 1.21}, "Eu": {"Vzz_1e21_V_per_m2": -11.6, "asymmetry": 0.16, "isotope": "151Eu", "quadrupole_coupling_size_MHz": 253, "highest_NQR_line_MHz": 75.4}, "As": {"Vzz_1e21_V_per_m2": 1.99, "asymmetry": 0.02, "Vzz_axis": "towards a neighbouring S", "isotope": "75As", "quadrupole_coupling_size_MHz": 14.9, "highest_NQR_line_MHz": 7.47}, "S1": {"Vzz_1e21_V_per_m2": 20.4, "asymmetry": 0.03, "isotope": "33S", "quadrupole_coupling_size_MHz": 34.2, "highest_NQR_line_MHz": 17.1}, "S2": {"Vzz_1e21_V_per_m2": 20.9, "asymmetry": 0.02, "isotope": "33S", "quadrupole_coupling_size_MHz": 35.1, "highest_NQR_line_MHz": 17.6}, "S3": {"Vzz_1e21_V_per_m2": 21.6, "asymmetry": 0.15, "isotope": "33S", "quadrupole_coupling_size_MHz": 36.2, "highest_NQR_line_MHz": 18.2}}}, "ground_state": {"method": "r²SCAN", "program": "dft", "energy_above_hull_meV_per_atom": 14, "magnetic_order": "antiferromagnetic"}, "notes_on_the_results": {"notes": ["Among the atoms of As, Vzz lies along 2 different directions.", "By Löwdin's projections, As's p orbital along the axis of Vzz holds 0.90 electrons, and the two across it 0.91 each on average. These counts move charge from anions to cations, so they compare only between sites with like neighbours, and to about 0.03 electron. In our tests an imbalance of under 0.2 electron followed the gradient poorly."]}, "run_times": {"this_property": ["r²SCAN single point with electric field gradients (28 atoms, 128 k-points, spin-polarised): 2.7 min on 16 vCPUs (AMD EPYC).", "r²SCAN single point (28 atoms, 128 k-points, spin-polarised): 3.3 min on 16 vCPUs (AMD EPYC).", "Together these used 96 vCPU-minutes."]}}